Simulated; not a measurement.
{"formula": "MgWF6", "space_group": "R-3", "property": "dielectric response", "method": {"name": "r²SCAN+U (U = 3 eV on W) finite displacements for the vibrations and the Born charges, by forces and Berry phases, and HSE06 perturbation theory for the electronic permittivity, at 0 K, in its magnetic order", "program": "dft", "known_error": "In our tests of this method on magnetic insulators in which HSE06 gave a value, most of them with a U, the electronic permittivity was typically 5% from the measured one (12 crystals, whose mean errors reached 10%), and the static one typically 7% (15, many measured at room temperature, whose mean errors reached 21%), but no tested crystal had a moment on a 4d or 5d metal."}, "notes": ["Perturbation theory here doesn't take r²SCAN with spin, so the electronic permittivity is HSE06's, on the same structure.", "The indices and the reflectance, at normal incidence, hold well below the gap and above the vibrations, and the polarisability is by Clausius and Mossotti's relation. A single permittivity is a mean over directions, and the single index and the reflectance follow from the mean electronic permittivity. The principal indices are listed lowest first, and the birefringence is their spread.", "Tensors have x along a and y in the plane of a and b, and a Born tensor is that of the atom at its site's listed position, with a row for each direction of the field.", "The listed frequencies are harmonic, at Γ and transverse, with each degenerate set given once. Stability away from Γ wasn't calculated.", "The values leave out spin–orbit coupling.", "The remaining notes are on the crystal's structure and ground state.", "The gap in r²SCAN+U may be too narrow, but a U on Mo or W can also open a gap in a crystal that is really a metal.", "The magnetic orders were compared without spin–orbit coupling, which is strong on W, and can change which is lowest.", "r²SCAN+U can choose the wrong magnetic order, or give one to a crystal that really has none."], "caution": "The crystal's structure or ground state is in some doubt; see the notes after the results.", "values": {"static_permittivity": 5.0, "electronic_permittivity": 2.16, "ionic_permittivity": 2.85, "refractive_index": 1.47, "principal_refractive_indices": [1.466, 1.466, 1.474], "birefringence": 0.008, "reflectance_below_the_gap": 0.036, "electronic_polarisability_Å3_per_formula_unit": 7.11, "static_permittivity_tensor": [[5.01, 0, 0], [0, 5.01, 0], [0, 0, 5.0]], "electronic_permittivity_tensor": [[2.15, 0, 0], [0, 2.15, 0], [0, 0, 2.17]], "born_charges_e": [{"site": "Mg", "mean": 2.34, "tensor": [[2.28, -0.3, 0], [0.3, 2.28, 0], [0, 0, 2.46]]}, {"site": "W", "mean": 4.13, "tensor": [[4.05, 0.13, 0], [-0.13, 4.05, 0], [0, 0, 4.27]]}, {"site": "F", "mean": -1.08, "tensor": [[-1.07, -0.44, 0.49], [-0.5, -1.04, 0.47], [0.49, 0.44, -1.12]]}], "infrared_active_frequencies_cm-1": [153, 206, 233, 235, 373, 385, 530, 538], "permittivity_that_each_adds": [0.63, 0.16, 0.35, 0.35, 0.35, 0.11, 0.58, 0.32], "other_optical_frequencies_cm-1": [103, 189, 203, 255, 386, 656], "highest_polar_longitudinal_frequency_cm-1": 665}, "structure": {"cell": {"a": 5.142, "c": 14.021}, "sites": [["Mg", "3a", 0, 0, 0], ["W", "3b", 0, 0, 0.5], ["F", "18f", 0.003, 0.3874, 0.2512]], "relaxed_in": "r²SCAN+U (U = 3 eV on W)", "starting_structure": "a calculated one from the Materials Project"}, "ground_state": {"method": "r²SCAN+U", "program": "dft", "energy_above_hull_meV_per_atom": 0, "magnetic_order": "ferromagnetic", "kind_of_order_is_decided_in_this_method": false}, "notes_on_the_results": {"notes": ["Of the 2.85 that the ions add to the mean permittivity, 0.63 comes from the vibration at 153 cm⁻¹ (kinetic energy 93% F), 0.58 from that at 530 cm⁻¹ (88% F) and 0.35 from that at 373 cm⁻¹ (71% Mg and 20% F). The polar vibrations' mean frequency, weighted by what each adds and taken over inverse squares, is 239 cm⁻¹.", "The lowest optical vibration's kinetic energy is 100% F, and the highest one's 100% F.", "The structure's symmetry forbids piezoelectricity.", "For comparison, the crystal was relaxed again and calculated wholly in PBEsol, with a U of 6.2 eV on W. Its volume there is 5.3% larger. Its gap on the k-mesh is then 3.25 eV. That gives a mean electronic permittivity of 2.18 and a static one of 4.98, with the lowest vibration at 82 cm⁻¹. That relaxation, and any run in PBEsol with phonons or Berry phases, count in this record's times, but not in its values.", "The remaining notes are on the crystal's structure and ground state.", "The magnetic order is undecided, since the lowest states are too close to rank with confidence."]}, "run_times": {"this_property": ["r²SCAN+U finite-difference Γ-point phonons with their ground state (8 atoms, 162 k-points, spin-polarised): 68 s on 16 vCPUs (AMD EPYC).", "r²SCAN+U single point with Berry-phase polarisation (8 atoms, 6×6×6 k-mesh, spin-polarised): 11 s on 4 vCPUs (AMD EPYC).", "r²SCAN+U single point with Berry-phase polarisation, 8 runs (8 atoms, 6×6×6 k-mesh, spin-polarised): 13 to 17 s each on 16 vCPUs (AMD EPYC), summing to 2.1 min.", "HSE06 single point (8 atoms, 50 k-points, spin-polarised): 39 s on 16 vCPUs (AMD EPYC).", "HSE06 DFPT permittivity and Born charges with their ground state (8 atoms, 50 k-points, further k-points of its own for the field's response, spin-polarised): 77 s on 16 vCPUs (AMD EPYC).", "PBEsol+U single point, 5 runs (8 atoms, spin-polarised): from 5 s (98 k-points) to 11 s (7×7×7 k-mesh) on 4 vCPUs (AMD EPYC), summing to 33 s.", "PBEsol+U search for the lowest filling of the orbitals, 2 runs (8 atoms, 25 k-points, spin-polarised, light settings): 2 to 8 s each on 4 vCPUs (AMD EPYC).", "PBEsol+U relaxation (8 atoms, 98 k-points, spin-polarised, 8 steps): 16 s on 4 vCPUs (AMD EPYC).", "PBEsol+U single point with band energies, 2 runs (8 atoms, 7×7×7 k-mesh, spin-polarised): 11 s (bands at 28 k-points) and 14 s (bands at 91 k-points) on 4 vCPUs (AMD EPYC).", "PBEsol+U DFPT Γ-point phonons, permittivity and Born charges with their ground state (8 atoms, 98 k-points, further k-points of its own for the field's response, spin-polarised): 30 s on 16 vCPUs (AMD EPYC).", "Together these used 96 vCPU-minutes."]}}